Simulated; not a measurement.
{"formula": "PuCo2Si2", "space_group": "I4/mmm", "property": "surface energy and work function", "of": {"face": "(0 0 1)", "terminations": ["Pu, with Si at 1.31 Å beneath it as cut", "Si, with 2 Co at 1.19 Å beneath it as cut"]}, "method": {"name": "r²SCAN on a slab", "program": "dft", "known_error": "In our r²SCAN tests on four faces of Fe and Ni, work functions were 0.25 to 1.0 eV too low, and Fe's mean surface energy matched measurement; other magnets' are untested."}, "notes": ["The slab was started in the crystal's magnetic order, and no other was tried at the face.", "Its f electrons can settle in other orbitals than the crystal's, which isn't checked directly. In our tests that moved a metal's surface energy by about 0.1 J/m², and made an oxide's far too high.", "The surface stress is rough: in our test on one face of a metal, it went from 0.8 to 1.9 N/m with the mesh and the thickness.", "The moments are sizes, for each element's outermost atoms, however deep those lie. Each is within a sphere whose radius is about 0.4 of its atom's shortest bond, so a change in that bond at the face changes the value by that alone.", "The cut breaks 27.2 Pu–Co (3.15 Å), 27.2 Pu–Si (3.01 Å) and 6.8 Si–Si (2.62 Å) bonds per nm², for the two new faces together.", "The slab's two sides differ, so its energy and stress are their means, and any pair of numbers is in the order of the terminations.", "The slab is bare and stoichiometric. A learned potential (PET-OMat) chose its cut and starting positions, from which r²SCAN relaxed it, with its middle held. A reconstruction may have been missed, and no other thickness was tried.", "The values leave out spin–orbit coupling.", "The remaining notes are on the crystal's structure and ground state.", "A partly filled 5f shell has several states in r²SCAN, and a calculation can end in one that is up to 0.1 eV per atom above the lowest, with another gap and another ranking of the magnetic orders. In our tests, r²SCAN's volumes for metals with moments on plutonium ran from 6% too small to 10% too large.", "The ground state's moments on plutonium are the spins alone, without the orbital moments that spin–orbit coupling brings. The real moments on plutonium, and their order, may be quite different, and in many such metals they vanish.", "DFT can miss strong correlation in the 5f bands of plutonium, so the real states at the Fermi level may be quite different.", "r²SCAN can give a metal moments that are too large, or that the real one lacks, and can choose the wrong order."], "caution": "Some of these results are doubtful; see the notes after them.", "values": {"mean_surface_energy_J_per_m2": 1.82, "work_function_eV": [2.62, 4.63], "mean_tensile_surface_stress_averaged_over_directions_N_per_m": -0.4, "outer_atoms_move_out_from_slab_middle_A": [{"Pu": -0.22}, {"Si": -0.14}], "moment_within_spheres_of_topmost_atoms_μB": [{"Pu": 4.89}, {"Pu": 4.76}], "their_moment_within_spheres_in_the_crystal_μB": [{"Pu": 4.7}, {"Pu": 4.7}]}, "structure": {"cell": {"a": 3.834, "c": 9.977}, "sites": [["Pu", "2a", 0, 0, 0], ["Co", "4d", 0, 0.5, 0.25], ["Si", "4e", 0, 0, 0.3688]], "relaxed_in": "r²SCAN", "starting_structure": "a calculated one from the Materials Project", "slab": {"atoms": 20, "thickness_A": 20.0, "surface_cell": {"a": 3.83, "b": 3.83, "gamma": 90.0}}}, "ground_state": {"method": "r²SCAN", "program": "dft", "energy_above_hull_meV_per_atom": 0, "magnetic_order": "antiferromagnetic"}, "notes_on_the_results": {"notes": ["The final run lies 0.06 J/m² below the end of the relaxation, so it may be in another state of its spins or orbitals, in which the atoms weren't relaxed.", "The final run leaves forces of up to 0.17 eV/Å, so the moves are rough.", "The remaining notes are on the crystal's structure and ground state.", "Learned potentials relaxed some other structures of this formula and put them higher, and DFT didn't calculate them, so one may still be lower."]}, "run_times": {"this_property": ["The learned potential PET-OMat, first guess at the structure, which DFT may not use (10 atoms): 7 s on 4 vCPUs (Intel Xeon).", "The learned potential PET-OMat, screening and relaxations of candidate slabs, 3 runs (at most 96 atoms): from 42 s (1 face) to 2.3 min (13 faces) on 16 vCPUs (AMD EPYC), summing to 3.8 min.", "r²SCAN relaxation in a fixed cell, 3 runs (spin-polarised, cell with vacuum): from 5.7 min (20 atoms, 100 k-points, 5 steps) to 77 min (50 atoms, 30 k-points, 10 steps) on 16 vCPUs (AMD EPYC), summing to 1.9 h.", "r²SCAN relaxation in a fixed cell (30 atoms, 40 k-points, spin-polarised, cell with vacuum, 6 steps): 56 min on 32 vCPUs (AMD EPYC).", "r²SCAN single point, 4 runs (spin-polarised): from 48 s (10 atoms, 1,575 k-points) to 2.6 min (20 atoms, 225 k-points, cell with vacuum) on 16 vCPUs (AMD EPYC), summing to 8.4 min.", "r²SCAN single point, 3 runs (spin-polarised, cell with vacuum): from 38 min (30 atoms, 90 k-points) to 59 min (50 atoms, 60 k-points) on 32 vCPUs (Intel Xeon), summing to 2.5 h.", "r²SCAN relaxation in a fixed cell, with its SCF unconverged (30 atoms, 40 k-points, spin-polarised, cell with vacuum): 14 min on 16 vCPUs (AMD EPYC).", "r²SCAN single point, with its SCF unconverged, 3 runs (spin-polarised, cell with vacuum): from 27 min (30 atoms, 90 k-points) to 49 min (50 atoms, 60 k-points) on 16 vCPUs (AMD EPYC), summing to 1.7 h.", "Together these used 175 vCPU-hours.", "These runs were for 4 cuts of its faces together."]}}